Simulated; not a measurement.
{"formula": "CaW2Si2C", "space_group": "P4/mmm", "property": "relaxed structure and formation energy", "method": {"name": "r²SCAN", "program": "our DFT code", "known_error": "On alloys and other crystals with few anions or none in our tests, it missed measured formation enthalpies by 0.05 eV per atom and volumes by 1.5% on average. Its competing phases and elements may have used any of our builds. Put on one zero, their energies agreed within 0.13 meV per atom in nine of ten, but about one magnetic run in fifty ended in another state."}, "notes": ["A learned potential took the relaxation's first steps, and DFT finished it. No distortion of lower symmetry was looked for, except any that an order of spins or orbitals brings, so the crystal may be unstable against one.", "The values with spin–orbit coupling rest on a further run, with no atom moved. All the others leave it out. In our tests on six compounds, our DFT code and VASP differed by 0.01 eV per atom on average in the coupling's effect on the formation energy.", "The hull is built from a list of measured and predicted phases of these elements, in the same method. Most of those were relaxed by a learned potential and then loosely by DFT, which in a few left the potential's cell as it was.", "In our tests the cohesive energies of 22 transition metals missed by 0.4 eV per atom on average, and a compound carries its elements' errors in proportion.", "The states at the Fermi level are averaged over about 0.1 eV.", "Our list of phases has no other structure of this formula, so none was compared."], "values": {"formation_energy_eV_per_atom": -0.254, "energy_above_hull_meV_per_atom": 87, "cohesive_energy_eV_per_atom": 6.08, "band_gap_eV": 0.0, "states_at_fermi_level_per_eV_per_atom": 0.42, "unenhanced_sommerfeld_coefficient_mJ_per_K2_per_mol_of_atoms": 0.98, "density_g_per_cm3": 8.3, "volume_Å3_per_atom": 15.88, "magnetic_order": "none", "formation_energy_with_spin_orbit_eV_per_atom": -0.243, "band_gap_with_spin_orbit_eV": 0.0, "states_at_fermi_level_with_spin_orbit_per_eV_per_atom": 0.41, "dimensions_of_bonding": 3, "is_polar": false, "nearest_neighbours_Å": {"W–C": 2.09, "Si–Si": 2.39, "Ca–C": 2.72}, "neighbours": {"Ca": "2 C at 2.72 Å (180° apart), 8 Si at 3.19 Å and 8 W at 3.43 Å", "W": "2 C at 2.09 Å (180° apart), 4 Si at 2.59 Å, 4 W at 2.96 Å and 4 Ca at 3.43 Å", "Si": "1 Si at 2.39 Å, 4 W at 2.59 Å and 4 Ca at 3.19 Å [1 more Si at 3.05 Å]", "C": "4 W at 2.09 Å and 2 Ca at 2.72 Å [CW₄Ca₂ octahedron, uneven bonds]"}, "lowest_mixture_of_other_formulas": [{"formula": "WC", "space_group": "P-6m2", "share_of_atoms": 0.333, "formation_energy_eV_per_atom": -0.177, "structure_is_from": "the Materials Project"}, {"formula": "CaSi", "space_group": "Cmcm", "share_of_atoms": 0.333, "formation_energy_eV_per_atom": -0.609, "structure_is_from": "the Materials Project"}, {"formula": "W3Si4", "space_group": "I4/mmm", "share_of_atoms": 0.233, "formation_energy_eV_per_atom": -0.27, "structure_is_from": "Alexandria"}, {"formula": "W2Si", "space_group": "Fddd", "share_of_atoms": 0.1, "formation_energy_eV_per_atom": -0.158, "structure_is_from": "OQMD"}], "energy_above_that_mixture_meV_per_atom": 87}, "structure": {"cell": {"a": 4.185, "c": 5.438}, "sites": [["Ca", "1a", 0, 0, 0], ["W", "2e", 0, 0.5, 0.5], ["Si", "2h", 0.5, 0.5, 0.2194], ["C", "1b", 0, 0, 0.5]], "relaxed_in": "r²SCAN", "before_relaxation": {"source": "a calculated one from the Alexandria database", "space_group": "P4/mmm", "cell": {"a": 4.205, "c": 5.471}, "sites": [["Ca", "1a", 0, 0, 0], ["W", "2e", 0, 0.5, 0.5], ["Si", "2h", 0.5, 0.5, 0.2184], ["C", "1b", 0, 0, 0.5]]}}, "notes_on_the_results": {"notes": ["The formation energy is relative to fcc Ca, bcc W, diamond Si and graphite.", "No lower state came from starting with parallel or opposed spins."]}, "run_times": {"relaxation_and_ground_state": ["The learned potential PET-MAD, first guess at the structure, which DFT may not use (6 atoms): 11 s on 4 vCPUs (AMD EPYC).", "Our DFT code, r²SCAN single point, 13 runs: from 5 s (6 atoms, 360 k-points, light settings) to 26 s (12 atoms, 180 k-points, spin-polarised, light settings) on 4 vCPUs (Intel Xeon), summing to 2.7 min.", "Our DFT code, r²SCAN relaxation (6 atoms, 392 k-points, 6 steps): 12 s on 4 vCPUs (Intel Xeon).", "Our DFT code, r²SCAN single point with band energies (6 atoms, 490 k-points, bands at 205 k-points): 16 s on 4 vCPUs (Intel Xeon).", "Our DFT code, r²SCAN single point with density of states (6 atoms, 216 k-points, 1,728-point k-mesh for the density of states): 12 s on 4 vCPUs (Intel Xeon).", "Our DFT code, r²SCAN+SOC single point with density of states (6 atoms, 216 k-points, 1,728-point k-mesh for the density of states): 25 s on 16 vCPUs (Intel Xeon).", "Together these used 21 vCPU-minutes."]}}